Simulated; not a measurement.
{"formula": "Sn3TeSeS", "space_group": "P2_1/m", "property": "band gap under pressure", "method": {"name": "r²SCAN+rVV10, from cells of slightly less and more volume with the shape and atoms relaxed, at 0 K", "program": "dft", "known_error": "In our tests of r²SCAN on nine mostly stiff crystals without moments, the gap's dE/d ln V was on average 1.0 eV from the measured one and its dE/dP 7 meV per GPa, though a soft crystal's error per GPa can be many times that."}, "notes": ["Its molecules, chains or layers are only weakly bound to one another, so the modulus, and any slope per GPa, is rough.", "The slopes leave out spin–orbit coupling, which can change them."], "caution": "Some of these results are doubtful; see the notes after them.", "structure": {"cell": {"a": 8.571, "b": 4.185, "c": 9.903, "beta": 106.61}, "sites": [["Sn", "2e", 0.0357, 0.25, 0.2821], ["Sn", "2e", 0.2833, 0.25, 0.9641], ["Sn", "2e", 0.5888, 0.25, 0.4051], ["Te", "2e", 0.7488, 0.25, 0.7776], ["Se", "2e", 0.1882, 0.25, 0.5662], ["S", "2e", 0.5789, 0.25, 0.137]], "relaxed_in": "r²SCAN+rVV10", "starting_structure": "a calculated one from the Alexandria database"}, "values": {"gap_slope_with_pressure_meV_per_GPa": -123, "gap_slope_with_log_volume_eV": 3.36, "least_direct_gap_slope_with_log_volume_eV": 0.76, "hydrostatic_bulk_modulus_GPa": 27.4}, "ground_state": {"method": "r²SCAN+rVV10", "program": "dft", "energy_above_hull_meV_per_atom": 41, "band_gap_eV": 0.37, "band_gap_with_spin_orbit_eV": 0.34, "magnetic_order": "none"}, "notes_on_the_results": {"notes": ["With 1% less and more volume (steps of 0.01 in ln V), and the shape and atoms relaxed, the pressure changes by +0.29 and −0.26 GPa, which is a bulk modulus of 27.4 GPa. Each 1% of volume changes a by 0.73%, b by 0.09% and c by 0.27%, and the angles too.", "The r²SCAN+rVV10 gap changes by −34 meV when squeezed and by +33 meV when stretched, so dE/d ln V is 3.36 eV and dE/dP is −122.7 meV per GPa.", "The least direct gap changes by −7 meV when squeezed and by +9 meV when stretched, so its dE/d ln V is 0.76 eV and its dE/dP is −27.6 meV per GPa.", "A slope of under 1 eV in the volume is within the method's error, so even its sign is unsure.", "The remaining notes are on the crystal's structure and ground state.", "In r²SCAN+rVV10, a gap as narrow as this crystal's is often half the real one, or less."]}, "run_times": {"this_property": ["r²SCAN+rVV10 relaxation in a fixed cell, 9 runs (12 atoms, 120 k-points): from 9 s (1 step) to 29 s (7 steps) on 16 vCPUs (AMD EPYC), summing to 3.1 min.", "r²SCAN+rVV10 single point with band energies, 3 runs (12 atoms, 72 k-points, bands at 59 k-points): 12 to 14 s each on 16 vCPUs (AMD EPYC), summing to 39 s.", "Together these used 61 vCPU-minutes."]}}